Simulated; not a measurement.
{"film": "amorphous In–Ga–Zn oxide (In:Ga:Zn = 1:2:1)", "defect": "one added H", "method": "Plane-wave PAW DFT in VASP 6.6.1, with the potentials In_d, Ga_d_GW, Zn, O and H, at 450 eV, in a periodic amorphous cell of about 72 metal atoms, made self-consistent at the one k-point (¼, ¼, ¼). Each run begins with a rough one in PBEsol, which in a charged cell gives a BRMIX warning, as it starts from neutral atoms. Every run is a single point at a structure that r²SCAN relaxed in our DFT code, in a cell that a learned potential had quenched. A defect's structure is a minimum from a search about one site. It needn't be the lowest there, nor its charge the stable one. The cell has one defect for about 100 O, and a uniform background cancels any charge. Its O are matched to the perfect film's by the least movement, which also names any vacant site, and a distance from the defect is from the nearest of that site and its H. The O K edge is the absorption of X-rays by one O's 1s electron, in the dipole approximation, as the mean of three polarisations. The cell is made self-consistent, without spin, with a whole 1s electron or half of one taken from that O and from the cell, in the meta-GGA r²SCAN or LAK. With that density held, the empty levels are found at four special k-points. A line's energy is its level, plus the cost in total energy of the whole hole in the same functional, plus one constant for each method, which puts crystalline ZnO's highest peak at 537.6 eV, the median of seven published spectra, which span 1.1 eV. Lines are Gaussians, 1 eV wide at half height, and there are no vibrations or excitations of a second electron. Everything is for 528 to 548 eV. The edge is where the cross-section first reaches 0.25 Mb, the mean energy is weighted by it, and a peak is a maximum that stands out by 3% of the highest. An initial-state shift is the depth of r²SCAN's 1s level with no hole, less the mean in the perfect cell. For that, the levels of the half of the atoms that lie furthest from the defect are aligned with the perfect cell's. The O is the hydroxyl's, or at a vacancy the one within 4 Å whose level the vacancy changes most, up or down. It's compared with the O at the same site of the perfect film. A film's spectrum would be the mean over all its O. The initial-state shifts aren't corrected for the charged defect's periodic images or background. In, Ga and Zn count as bonded to O within 2.65, 2.35 and 2.5 Å, and to H within 2.45, 2.2 and 2.25, and H to O within 1.3.", "film's_making": "The film is modelled by 8 cubic, periodic and stoichiometric cells of 171 atoms, with no surface and no hydrogen of their own. A learned potential cooled each from a melt, at 10 K/ps from 1,900 to 700 K, at no pressure. r²SCAN relaxed the cells to zero pressure, though a cube keeps a shear stress of about 1 GPa, and aged them: it put a vacancy (neutral, and +2) or a proton at each O, or a hydride beside each metal atom, relaxed, undid that and relaxed again, and kept any form that was over 0.04 eV lower with no O–O or metal–metal bond. A wider search can still find lower ones. A sputtered or ALD film isn't made so, and its structure may differ.", "known_errors": "At three sites in r²SCAN with a whole hole, a 3×3×3 mesh in place of the four k-points changed the cross-section by 1% on average, and moved the edge and peaks by at most 0.1 eV, though a faint peak can come or go. No larger cell was tried, and no second code has repeated a spectrum.", "lab_check": "Six measured peaks of crystalline β-Ga₂O₃, In₂O₃ and Mg(OH)₂ were compared with our nearest ones. On the scale that we had fixed beforehand, from the highest peaks of ZnO and MgO, r²SCAN's with a whole hole were 1.0 eV off on average, or 30% of the peaks' spacing, which misses our bar of 15%. That matched different peaks of MgO, so after seeing the spectra we set the scale here on ZnO alone. On it the miss is 0.5 eV (15%) with a whole hole in either functional, which is no fresh test. Half a hole does as well on the oxides, but gives no separate first peak in the hydroxide. The heights weren't checked, and we found no measured spectrum of a film like these or of a defect.", "series": "O K edges: added H atoms in amorphous In–Ga–Zn oxide (In:Ga:Zn = 1:2:1)", "cell": {"name": "cell 5, site 161", "atoms_with_no_defect": "In18 Ga36 Zn18 O99", "side_Å": 13.03, "film's_density_g/cm³": 5.66}, "charge": "+1", "hydrogen_is": "a hydroxyl", "atoms_within_4_Å_of_the_defect_or_described_below,_by_their_numbers_in_this_cell,_xyz_in_Å": "H 171: 0.00 0.00 0.00; O 153: 0.03 -0.75 -0.62; Ga 31: 1.46 -1.92 -0.20; O 103: -1.73 1.70 0.63; Ga 53: -1.69 -1.42 -1.23; Zn 55: -1.27 2.06 -1.54; O 77: 2.81 -0.84 0.28; O 125: -2.51 0.36 -1.55; O 149: 0.87 1.62 2.35; O 148: -0.72 -0.93 2.77; O 130: -2.74 -1.40 0.35; In 13: -1.19 1.14 2.68; Ga 52: -3.12 0.47 0.36; O 82: 0.91 -2.97 1.25; O 85: -1.06 -3.34 -0.84; Ga 27: 0.66 -2.09 2.87; O 117: 0.28 2.64 -2.60; O 161: 1.74 -2.87 -1.70; Zn 70: -2.46 -1.77 2.38; O 159: -1.56 -1.89 -3.00; O 169: -3.11 0.20 2.39; O 112: 3.00 1.64 -1.96", "O": "atom 153", "is": "a hydroxyl's O", "neighbours_(and_how_many_O_each_metal_has)": "Ga at 1.90 Å (4 O), Ga at 1.95 Å (5 O); H at 0.967 Å", "from_the_defect_Å": 0.97, "in_the_perfect_film": "Ga at 1.84 Å (4 O), Ga at 1.88 Å (5 O), Zn at 2.03 Å (4 O)", "moved_from_there_Å": 0.33, "initial-state_shift_in_r²SCAN_eV": 1.29, "of_which_the_change_from_the_perfect_film_eV": 1.42, "absorption_in_the_perfect_film": {"cross-section_in_Mb_at_every_0.5_eV_from_528_eV": {"r²SCAN, whole hole": "0.00 0.00 0.00 0.00 0.00 0.00 0.01 0.03 0.11 0.26 0.46 0.61 0.75 0.85 0.92 1.10 1.33 1.29 1.05 0.85 0.78 0.71 0.65 0.64 0.64 0.60 0.55 0.50 0.43 0.32 0.23 0.21 0.24 0.30 0.33 0.32 0.29 0.28 0.29 0.30 0.30", "r²SCAN, half a hole": "0.00 0.00 0.00 0.00 0.00 0.01 0.03 0.07 0.14 0.24 0.35 0.45 0.54 0.63 0.77 1.03 1.27 1.35 1.24 1.13 1.06 0.99 0.92 0.92 0.91 0.89 0.81 0.73 0.57 0.39 0.30 0.29 0.34 0.40 0.40 0.36 0.32 0.32 0.33 0.33 0.34", "LAK, whole hole": "0.00 0.00 0.00 0.00 0.00 0.00 0.01 0.04 0.14 0.30 0.47 0.61 0.73 0.85 0.98 1.19 1.33 1.17 0.93 0.78 0.72 0.66 0.62 0.62 0.61 0.56 0.53 0.48 0.43 0.33 0.23 0.21 0.24 0.31 0.33 0.31 0.28 0.27 0.28 0.29 0.30"}, "peaks_in_eV_(and_Mb)": {"r²SCAN, whole hole": "536.1 (1.36), 545.0 (0.33)", "r²SCAN, half a hole": "536.4 (1.35), 544.7 (0.40)", "LAK, whole hole": "535.9 (1.33), 544.9 (0.33)"}, "edge_eV": {"r²SCAN, whole hole": 532.46, "r²SCAN, half a hole": 532.55, "LAK, whole hole": 532.36}, "mean_energy_eV": {"r²SCAN, whole hole": 538.46, "r²SCAN, half a hole": 538.95, "LAK, whole hole": 538.41}}, "absorption_with_the_defect": {"cross-section_in_Mb_at_every_0.5_eV_from_528_eV": {"r²SCAN, whole hole": "0.00 0.00 0.00 0.00 0.00 0.00 0.00 0.00 0.00 0.00 0.03 0.11 0.25 0.44 0.70 0.91 1.09 1.31 1.42 1.33 1.25 1.22 1.05 0.88 0.79 0.66 0.53 0.50 0.53 0.53 0.51 0.51 0.48 0.41 0.34 0.28 0.29 0.32 0.37 0.40 0.39", "r²SCAN, half a hole": "0.00 0.00 0.00 0.00 0.00 0.00 0.00 0.00 0.00 0.00 0.02 0.05 0.10 0.19 0.28 0.42 0.61 0.78 0.91 1.14 1.40 1.48 1.41 1.39 1.29 1.04 0.82 0.76 0.77 0.73 0.72 0.71 0.64 0.52 0.41 0.35 0.35 0.39 0.46 0.46 0.42", "LAK, whole hole": "0.00 0.00 0.00 0.00 0.00 0.00 0.00 0.00 0.00 0.01 0.05 0.19 0.33 0.50 0.72 0.88 0.99 1.22 1.41 1.36 1.24 1.12 0.94 0.81 0.75 0.65 0.53 0.48 0.50 0.52 0.50 0.50 0.48 0.43 0.35 0.28 0.28 0.31 0.35 0.40 0.39"}, "peaks_in_eV_(and_Mb)": {"r²SCAN, whole hole": "536.9 (1.42), 542.2 (0.54)", "r²SCAN, half a hole": "538.4 (1.48), 547.2 (0.47)", "LAK, whole hole": "537.1 (1.42), 542.4 (0.52)"}, "edge_eV": {"r²SCAN, whole hole": 534.02, "r²SCAN, half a hole": 534.84, "LAK, whole hole": 533.71}, "mean_energy_eV": {"r²SCAN, whole hole": 539.52, "r²SCAN, half a hole": 540.44, "LAK, whole hole": 539.48}}, "change_from_the_perfect_film_eV": {"edge": {"r²SCAN, whole hole": 1.55, "r²SCAN, half a hole": 2.29, "LAK, whole hole": 1.35}, "mean energy": {"r²SCAN, whole hole": 1.06, "r²SCAN, half a hole": 1.49, "LAK, whole hole": 1.06}}, "run_times": ["r²SCAN ground state, with core levels and field gradients, in VASP, 2 runs (171 to 172 atoms): 551 to 960 s each on 16 vCPUs (AMD EPYC, Intel Xeon).", "r²SCAN single point with a core hole, and its absorption at that density, in VASP, 2 runs (171 to 172 atoms): 1,473 to 3,025 s each on 16 vCPUs (AMD EPYC).", "r²SCAN single point with half a core hole, and its absorption at that density, in VASP, 2 runs (171 to 172 atoms): 1,502 to 1,865 s each on 16 vCPUs (AMD EPYC).", "LAK single point with a core hole, and its absorption at that density, in VASP, 2 runs (171 to 172 atoms): 3,215 to 3,923 s each on 16 vCPUs (AMD EPYC).", "LAK ground state, with core levels and field gradients, in VASP, 2 runs (171 to 172 atoms): 712 to 860 s each on 16 vCPUs (AMD EPYC, Intel Xeon)."]}